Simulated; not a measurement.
{"formula": "Hf2Al3Ge2", "space_group": "C2/m", "property": "electric field gradients and quadrupole couplings", "method": {"name": "r²SCAN", "program": "dft", "known_error": "In our tests on 74 crystals, 83 quadrupole couplings of various elements lay typically 10% from the measured ones, and within 25% four times in five, though small ones can be far off."}, "notes": ["The gradients are for atoms at rest. Vzz is the tensor's principal value of largest size. A coupling is the size of eQVzz/h, for the isotope's tabulated quadrupole moment Q (Stone, IAEA, INDC(NDS)-0833, 2021). A site's number counts its element's sites in the structure's order.", "Spin–orbit coupling is left out, which can move the gradients at and beside Hf. In our tests it moved some heavy elements' by next to nothing, and Bi's in Bi₂Se₃ by over half."], "caution": "Some of these results are doubtful; see the notes after them.", "values": {"sites": {"Hf": {"Vzz_1e21_V_per_m2": -12.7, "asymmetry": 0.09, "isotope": "177Hf", "quadrupole_coupling_size_MHz": 1036, "highest_NQR_line_MHz": 222}, "Al1": {"Vzz_1e21_V_per_m2": 3.0, "asymmetry": 0.05, "Vzz_axis": "at 87° to its shortest bond (to Hf)", "isotope": "27Al", "quadrupole_coupling_size_MHz": 10.6, "highest_NQR_line_MHz": 3.19}, "Al2": {"Vzz_1e21_V_per_m2": -1.35, "asymmetry": 0.52, "Vzz_axis": "at 86° to its shortest bond (to Ge)", "isotope": "27Al", "quadrupole_coupling_size_MHz": 4.78, "highest_NQR_line_MHz": 1.37}, "Ge": {"Vzz_1e21_V_per_m2": 5.31, "asymmetry": 0.1, "isotope": "73Ge", "quadrupole_coupling_size_MHz": 25.2, "highest_NQR_line_MHz": 4.19}}}, "structure": {"cell": {"a": 9.801, "b": 3.813, "c": 6.451, "beta": 92.06}, "sites": [["Hf", "4i", 0.4204, 0, 0.2897], ["Al", "2a", 0, 0, 0], ["Al", "4i", 0.2918, 0, 0.8636], ["Ge", "4i", 0.1347, 0, 0.3916]], "relaxed_in": "r²SCAN", "starting_structure": "a calculated one from the Alexandria database"}, "ground_state": {"method": "r²SCAN", "program": "dft", "energy_above_hull_meV_per_atom": 99, "magnetic_order": "none"}, "notes_on_the_results": {"notes": ["By Löwdin's projections, Al1's p orbital along the axis of Vzz holds 0.56 electrons, and the two across it 0.76 each on average; Al2's p orbital along the axis of Vzz holds 0.79 electrons, and the two across it 0.66 each on average. These counts move charge from anions to cations, so they compare only between sites with like neighbours, and to about 0.03 electron. In our tests an imbalance of under 0.2 electron followed the gradient poorly.", "At Hf and Ge, a coarser mesh of k-points may change the gradient by up to a quarter, or by 0.04 × 10²¹ V/m² where it is small."]}, "run_times": {"this_property": ["r²SCAN single point with electric field gradients, 2 runs (7 atoms): 29 s (3,240 k-points) and 31 s (1,600 k-points) on 16 vCPUs (Intel Xeon).", "r²SCAN single point (7 atoms, 750 k-points): 7 s on 16 vCPUs (AMD EPYC).", "Together these used 18 vCPU-minutes."]}}